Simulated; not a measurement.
{"formula": "Cu", "space_group": "P6_3/mmc", "property": "electric field gradients and quadrupole couplings", "method": {"name": "r²SCAN", "program": "dft", "known_error": "In our tests on 74 crystals, 83 quadrupole couplings of various elements lay typically 10% from the measured ones, and within 25% four times in five, though small ones can be far off."}, "notes": ["The gradients are for atoms at rest. Vzz is the tensor's principal value of largest size. A coupling is the size of eQVzz/h, for the isotope's tabulated quadrupole moment Q (Stone, IAEA, INDC(NDS)-0833, 2021). A site's number counts its element's sites in the structure's order."], "caution": "Some of these results are doubtful; see the notes after them.", "structure": {"cell": {"a": 2.528, "c": 8.272}, "sites": [["Cu", "2a", 0, 0, 0], ["Cu", "2c", "1/3", "2/3", 0.25]], "relaxed_in": "r²SCAN", "starting_structure": "a calculated one from the Alexandria database"}, "values": {"sites": {"Cu1": {"Vzz_1e21_V_per_m2": -0.18, "asymmetry": 0.0, "Vzz_axis": "along c", "isotope": "63Cu", "quadrupole_coupling_size_MHz": 0.943, "highest_NQR_line_MHz": 0.471}, "Cu2": {"Vzz_1e21_V_per_m2": -0.01}}}, "ground_state": {"method": "r²SCAN", "program": "dft", "energy_above_hull_meV_per_atom": 4, "magnetic_order": "none"}, "notes_on_the_results": {"notes": ["At Cu1, a coarser mesh of k-points changes the gradient by 16%.", "At Cu2, a coarser mesh of k-points changes the gradient by 467%.", "By Löwdin's projections, Cu1's d orbitals hold 9.80 electrons, and dxy + dx²−y² − (dxz + dyz)/2 − dz² is 0.00, with z along the axis of Vzz; Cu2's d orbitals hold 9.80 electrons, and dxy + dx²−y² − (dxz + dyz)/2 − dz² is 0.00, with z along the axis of Vzz. These counts move charge from anions to cations, so they compare only between sites with like neighbours, and to about 0.03 electron. A positive imbalance makes Vzz more positive, but uneven p orbitals, which aren't counted, often outweigh it.", "At Cu2 the asymmetry comes out as 0.00, with Vzz along c, and 63Cu's coupling and highest NQR line as 0.033 and 0.017 MHz. Only Vzz is given as a value, and it shows only that the gradient is near zero, since in a metal so small a one may be mostly the k-mesh's noise.", "The remaining notes are on the crystal's structure and ground state.", "r²SCAN puts another form of this element lower, and its energy above the hull is measured from that."]}, "run_times": {"this_property": ["r²SCAN single point with electric field gradients (4 atoms, 27,104 k-points): 13 s on 16 vCPUs (AMD EPYC).", "r²SCAN single point with electric field gradients (4 atoms, 10,240 k-points): 20 s on 4 vCPUs (AMD EPYC).", "r²SCAN single point (4 atoms, 5,408 k-points): 15 s on 4 vCPUs (AMD EPYC).", "Together these used 5.8 vCPU-minutes."]}}